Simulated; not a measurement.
{"formula": "Th2O(PO4)2", "space_group": "Cmce", "property": "point defect", "of": {"defect": "Gd on Th's site"}, "method": {"name": "HSE06 supercell at one k-point, with the atoms held where r²SCAN left them after a search in PBEsol, and corrected for its size, with the 4f electrons of Gd held in the core, as many as Gd³⁺ has", "program": "VASP 6.6.1, with our DFT code for the band gap and the permittivities, and pydefect 0.10.1 for the correction", "known_error": "This sort of defect wasn't checked systematically, but donors' levels deeper than 0.1 eV were 0.3 eV from measured ones on average, and anion vacancies' 0.5 eV; any level at which the 4f shell of Gd gains or loses an electron is missing, and so is any charge that needs one."}, "notes": ["Charges from +3 to −1 were calculated, in a supercell of 104 atoms whose images lie 11.7 Å apart. There, at one mean-value k-point, away from Γ, VASP relaxed 17 defect structures with PBEsol, and then, with r²SCAN, the best at each charge that the defect held. A relaxation stops, often at its first step in the second functional, once it is predicted to gain under 4 meV more in the first or 8 meV in the second, and that gain is counted. One that runs out of steps may have up to 50 meV left. The size correction (after Kumagai and Oba) uses a static permittivity of 8.7 to 9.6 by axis.", "Only the nearest neighbours are listed, so longer bonds may be left out.", "The remaining notes are on the crystal's structure and ground state.", "The gap in r²SCAN is typically 20 to 30% too narrow, by our tests."], "caution": "Some of these results are doubtful; see the notes after them.", "structure": {"cell": {"a": 7.219, "b": 9.266, "c": 12.915}, "sites": [["Th", "8f", 0, 0.2072, 0.0725], ["P", "8f", 0, 0.1104, 0.3595], ["O", "4a", 0, 0, 0], ["O", "8f", 0, 0.0519, 0.6236], ["O", "8f", 0, 0.1462, 0.2448], ["O", "16g", 0.167, 0.1822, 0.416]], "relaxed_in": "r²SCAN", "starting_structure": "a calculated one from the Materials Project"}, "values": {"host_band_gap_eV": 6.95, "stable_charges": null, "transition_levels": [{"charges": "+2/0", "above_valence_band_eV": null, "below_conduction_band_eV": null}, {"charges": "0/-1", "above_valence_band_eV": 1.52, "below_conduction_band_eV": 5.43}]}, "ground_state": {"method": "r²SCAN", "program": "our DFT code", "energy_above_hull_meV_per_atom": 9, "magnetic_order": "none"}, "notes_on_the_results": {"notes": ["VASP then ran HSE06 on four of the defect's structures and on the perfect cell, with the atoms held. Those are the states that were stable in r²SCAN or might become so, and the hybrid hasn't tested any other charge. The valence-band top is the perfect cell's highest level, moved by r²SCAN's step from its k-point to the true top, and the gap of 7.0 eV is HSE06's by our DFT code. These values leave out spin–orbit coupling, which narrows the ground state's gap by 0.10 eV.", "The study in r²SCAN has these doubts. The closed shell at a charge of +1 came out unstable beside a stable open one, from whose structure it wasn't started. So a lower form or spin of it may have been missed, and its energy and levels aren't settled. The hybrid ran only on its structures, so a level beside a charge of +1 isn't settled here either.", "As the Fermi level rises through the gap, the defect's charge seems to go from +2 to 0, then −1. (+2/0) isn't settled, and came out 0.64 eV above the valence-band top and 6.31 eV below the conduction-band bottom. It takes more than one electron at once (negative U), and there the charge +1 lies 0.63 eV higher. (0/−1) lies 1.52 eV above the valence-band top and 5.43 eV below the conduction-band bottom.", "Counting from the valence-band top, the study from r²SCAN's energies, in the same gap, has (+2/0) at 0.59 eV; (0/−1) at 1.49 eV. Not all of that study's levels are settled.", "At a charge of −1, it has 7 O at 2.16 to 2.57 Å, where Th had 7 O at 2.14 to 2.57 Å. At a charge of 0, with one unpaired electron and 90% of the atoms' spin on one O, it has 7 O at 2.19 to 2.55 Å, where Th had 7 O at 2.14 to 2.57 Å. At a charge of +2, with one unpaired electron and 95% of the atoms' spin on two O, it has 7 O at 2.10 to 2.49 Å, where Th had 7 O at 2.14 to 2.57 Å, and lies 0.4 Å off the site, and one O atom has moved 2.3 Å off its site, and two O have formed a bond of 1.35 Å.", "At a charge of +2, HSE06 leaves a force of 1.0 eV/Å, net of any in the perfect cell, on an atom, so that state might gain up to some tenths of an eV by relaxing.", "The 4f electrons of Gd are held in the core, so any band edge, level or trapping that they would bring is left out. Much of the conduction-band bottom lies on Th, whose 5f levels r²SCAN misplaces, so the defect's levels are less sure than usual.", "HSE06 often makes so wide a gap too narrow, by a few tenths of an eV or, in the widest, by over 2 eV, so levels may lie further from one edge or both than is given, and one just inside the true gap may be missed."]}, "run_times": {"this_property": ["Our DFT code, r²SCAN single point (26 atoms, 24 k-points): 16 s on 4 vCPUs (Intel Xeon).", "Our DFT code, HSE06 single point (26 atoms, 16 k-points): 49 s on 16 vCPUs (AMD EPYC).", "Our DFT code, r²SCAN single point with band energies (26 atoms, 75 k-points, bands at 4 k-points): 6 s on 16 vCPUs (AMD EPYC).", "Our DFT code, r²SCAN DFPT Γ-point phonons, permittivity and Born charges with their ground state (26 atoms, 24 k-points, further k-points of its own for the field's response): 84 s on 16 vCPUs (Intel Xeon).", "pydefect, finite-size charge corrections, 22 runs: 2 to 3 s each on 4 vCPUs, summing to 53 s.", "Its runs, timed or not, include those on the perfect crystal, and the semilocal search for the defect's structures."]}}